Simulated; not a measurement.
{"formula": "MgZnNi4O8", "space_group": "C2/m", "property": "band gap and magnetic moments under pressure", "method": {"name": "r²SCAN+U (U = 2.4 eV on Ni), from cells of slightly less and more volume with the shape and atoms relaxed, at 0 K", "program": "dft", "known_error": "In our tests of r²SCAN on nine mostly stiff crystals without moments, the gap's dE/d ln V was on average 1.0 eV from the measured one and its dE/dP 7 meV per GPa, though a soft crystal's error per GPa can be many times that, and those tests say nothing of a magnet's slopes."}, "notes": ["The remaining notes are on the crystal's structure and ground state.", "In our tests on oxides of divalent Mn or Ni, the gap in r²SCAN with a U was mostly too narrow, by up to 1.8 eV.", "r²SCAN+U can choose the wrong magnetic order, or give one to a crystal that really has none."], "values": {"gap_slope_with_pressure_meV_per_GPa": -20.4, "gap_slope_with_log_volume_eV": 3.12, "least_direct_gap_slope_with_log_volume_eV": 3.01, "log_moment_slope_with_log_volume": -0.06, "hydrostatic_bulk_modulus_GPa": 153}, "structure": {"cell": {"a": 10.135, "b": 5.729, "c": 5.957, "beta": 125.31}, "sites": [["Mg", "2a", 0, 0, 0], ["Zn", "2b", 0, 0.5, 0], ["Ni", "2c", 0, 0, 0.5], ["Ni", "2d", 0, 0.5, 0.5], ["Ni", "4f", 0.25, 0.25, 0.5], ["O", "4i", 0.247, 0, 0.702], ["O", "4i", 0.2517, 0, 0.2954], ["O", "8j", 0.0242, 0.2489, 0.2744]], "relaxed_in": "r²SCAN+U (U = 2.4 eV on Ni)", "starting_structure": "a calculated one from the Materials Project"}, "ground_state": {"method": "r²SCAN+U", "program": "dft", "energy_above_hull_meV_per_atom": 41, "band_gap_eV": 0.69, "magnetic_order": "antiferromagnetic"}, "notes_on_the_results": {"notes": ["With 2% less and more volume (steps of 0.02 in ln V), and the shape and atoms relaxed, in the same magnetic order, the pressure changes by +3.19 and −2.93 GPa, which is a bulk modulus of 153 GPa. Each 1% of volume changes a by 0.34%, b by 0.24% and c by 0.43%, and the angles too.", "The r²SCAN+U gap changes by −64 meV when squeezed and by +61 meV when stretched, so dE/d ln V is 3.12 eV and dE/dP is −20.4 meV per GPa.", "The least direct gap changes by −62 meV when squeezed and by +58 meV when stretched, so its dE/d ln V is 3.01 eV and its dE/dP is −19.7 meV per GPa.", "The integral of the spin density's size, which is 0.30 μB per atom, changes by +0.13% when squeezed and by −0.12% when stretched, so d ln m/d ln V is −0.06."]}, "run_times": {"this_property": ["r²SCAN+U relaxation in a fixed cell, 7 runs (28 atoms, 160 k-points, spin-polarised): from 40 s (1 step) to 88 s (4 steps) on 16 vCPUs (AMD EPYC), summing to 7.2 min.", "r²SCAN+U single point with band energies, 3 runs (28 atoms, 160 k-points, bands at 40 k-points, spin-polarised): 29 to 38 s each on 16 vCPUs (AMD EPYC), summing to 98 s.", "Together these used 2.4 vCPU-hours."]}}